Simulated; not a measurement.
{"series": "on Si(111), with one H on each top Si atom: a precursor of Zr binds at Si–H and loses NMe₂ as HNMe₂", "what_changes": "the rest of the precursor", "about": "These values are gathered from the members' own records, and the series may have further members that aren't given here. A pair of members is compared in the methods that have both. The methods disagree on it if two put it in opposite orders, each by more than any stated margin, and it's otherwise too close to tell if one is within that margin. Signs are counted likewise. A percentage is null where the mean size is within the margin. Agreement between methods doesn't show that they're right.", "quantities": [{"quantity": "the adsorption energy, in eV", "methods_and_checks": [{"for": ["Zr(NMe₂)₄"], "about": "Plane-wave PAW DFT on slabs in VASP 6.6.1, with no zero-point terms. A learned potential proposed the structures, r²SCAN+rVV10 converged them, and any other method is a single point on those. This sort of step hasn't been checked against measurements. Where 17 of our saddles' energies from the gas were set against experiments, mostly for small molecules on silicon and metals, r²SCAN+rVV10 was off by 0.38 eV on average (70% of their mean size), and too low in 16. On the same structures the error was 0.30 eV (55%) in rev-vdW-DF2, 0.28 eV (51%) in RPBE. These checks, and any counts of repeated searches, are from calculations in our DFT code, another code. On our DFT code's structures for 81 cases, VASP's barriers and energies differed from that code's by a mean 0.016 eV in r²SCAN+rVV10 (1.4% of their mean size), by 0.009 eV or less in HSE06-D3(BJ) and RPBE (under 1%), and by 0.031 eV in rev-vdW-DF2 (3%). In the 38 quickest of 64 cases that were repeated whole, r²SCAN+rVV10's values differed by a median 0.013 eV (1%). But three of those searches ended with another path or site, and had values up to fourfold, or 1.5 eV, apart. RPBE has no dispersion term, so can put a state that dispersion binds, as it does a large adsorbed molecule, far too high. The methods' agreement is therefore also counted without it. A value “on a cluster” is a hybrid's on the slab, corrected to the named method on a cluster that is cut from it, and so isn't independent of that hybrid's."}, {"for": ["ZrCp(NMe₂)₃"], "about": "Plane-wave PAW DFT on slabs in VASP 6.6.1, with no zero-point terms. A learned potential proposed the structures, r²SCAN+rVV10 converged them, and any other method is a single point on those. This sort of step hasn't been checked against measurements. Where 17 of our saddles' energies from the gas were set against experiments, mostly for small molecules on silicon and metals, r²SCAN+rVV10 was off by 0.38 eV on average (70% of their mean size), and too low in 16. On the same structures the error was 0.30 eV (55%) in rev-vdW-DF2, 0.28 eV (51%) in RPBE. These checks, and any counts of repeated searches, are from calculations in our DFT code, another code. On our DFT code's structures for 81 cases, VASP's barriers and energies differed from that code's by a mean 0.016 eV in r²SCAN+rVV10 (1.4% of their mean size), by 0.009 eV or less in HSE06-D3(BJ) and RPBE (under 1%), and by 0.031 eV in rev-vdW-DF2 (3%). In the 38 quickest of 64 cases that were repeated whole, r²SCAN+rVV10's values differed by a median 0.013 eV (1%). But three of those searches ended with another path or site, and had values up to fourfold, or 1.5 eV, apart. RPBE has no dispersion term, so can put a state that dispersion binds, as it does a large adsorbed molecule, far too high. The methods' agreement is therefore also counted without it."}], "members": [{"member": "Zr(NMe₂)₄", "note": "Its own record lists a doubt.", "r²SCAN+rVV10": -0.62, "HSE06-D3(BJ)": -0.79, "rev-vdW-DF2": -0.65, "RPBE": 0.53, "ωB97M-V on a cluster": -0.74}, {"member": "ZrCp(NMe₂)₃", "r²SCAN+rVV10": -0.6, "HSE06-D3(BJ)": -0.74, "rev-vdW-DF2": -0.62, "RPBE": 0.44}], "agreement": {"margin": 0.03, "all methods but RPBE and ωB97M-V on a cluster": {"on_each_member's_sign": {"agree": 2, "disagree": 0}, "on_each_pair's_order": {"agree": 0, "disagree": 0, "too_close_to_tell": 1}}, "all methods": {"on_each_member's_sign": {"agree": 0, "disagree": 2}, "on_each_pair's_order": {"agree": 0, "disagree": 1}}, "HSE06-D3(BJ) against r²SCAN+rVV10": {"on_each_member's_sign": {"agree": 2, "disagree": 0}, "on_each_pair's_order": {"agree": 0, "disagree": 0, "too_close_to_tell": 1}, "mean_difference": -0.155, "mean_absolute_difference_as_percent_of_the_mean_size": 25.4, "mean_absolute_difference_in_changes_between_members_as_percent_of_their_mean_size": null}, "rev-vdW-DF2 against r²SCAN+rVV10": {"on_each_member's_sign": {"agree": 2, "disagree": 0}, "on_each_pair's_order": {"agree": 0, "disagree": 0, "too_close_to_tell": 1}, "mean_difference": -0.025, "mean_absolute_difference_as_percent_of_the_mean_size": 4.1, "mean_absolute_difference_in_changes_between_members_as_percent_of_their_mean_size": null}, "RPBE against r²SCAN+rVV10": {"on_each_member's_sign": {"agree": 0, "disagree": 2}, "on_each_pair's_order": {"agree": 0, "disagree": 0, "too_close_to_tell": 1}, "mean_difference": 1.09, "mean_absolute_difference_as_percent_of_the_mean_size": 179.5, "mean_absolute_difference_in_changes_between_members_as_percent_of_their_mean_size": null}}}, {"quantity": "the reaction energy, in eV", "methods_and_checks": [{"for": ["Zr(NMe₂)₄"], "about": "Plane-wave PAW DFT on slabs in VASP 6.6.1, with no zero-point terms. A learned potential proposed the structures, r²SCAN+rVV10 converged them, and any other method is a single point on those. This sort of step hasn't been checked against measurements. Where 17 of our saddles' energies from the gas were set against experiments, mostly for small molecules on silicon and metals, r²SCAN+rVV10 was off by 0.38 eV on average (70% of their mean size), and too low in 16. On the same structures the error was 0.30 eV (55%) in rev-vdW-DF2, 0.28 eV (51%) in RPBE. These checks, and any counts of repeated searches, are from calculations in our DFT code, another code. On our DFT code's structures for 81 cases, VASP's barriers and energies differed from that code's by a mean 0.016 eV in r²SCAN+rVV10 (1.4% of their mean size), by 0.009 eV or less in HSE06-D3(BJ) and RPBE (under 1%), and by 0.031 eV in rev-vdW-DF2 (3%). In the 38 quickest of 64 cases that were repeated whole, r²SCAN+rVV10's values differed by a median 0.013 eV (1%). But three of those searches ended with another path or site, and had values up to fourfold, or 1.5 eV, apart. RPBE has no dispersion term, so can put a state that dispersion binds, as it does a large adsorbed molecule, far too high. The methods' agreement is therefore also counted without it. A value “on a cluster” is a hybrid's on the slab, corrected to the named method on a cluster that is cut from it, and so isn't independent of that hybrid's."}, {"for": ["ZrCp(NMe₂)₃"], "about": "Plane-wave PAW DFT on slabs in VASP 6.6.1, with no zero-point terms. A learned potential proposed the structures, r²SCAN+rVV10 converged them, and any other method is a single point on those. This sort of step hasn't been checked against measurements. Where 17 of our saddles' energies from the gas were set against experiments, mostly for small molecules on silicon and metals, r²SCAN+rVV10 was off by 0.38 eV on average (70% of their mean size), and too low in 16. On the same structures the error was 0.30 eV (55%) in rev-vdW-DF2, 0.28 eV (51%) in RPBE. These checks, and any counts of repeated searches, are from calculations in our DFT code, another code. On our DFT code's structures for 81 cases, VASP's barriers and energies differed from that code's by a mean 0.016 eV in r²SCAN+rVV10 (1.4% of their mean size), by 0.009 eV or less in HSE06-D3(BJ) and RPBE (under 1%), and by 0.031 eV in rev-vdW-DF2 (3%). In the 38 quickest of 64 cases that were repeated whole, r²SCAN+rVV10's values differed by a median 0.013 eV (1%). But three of those searches ended with another path or site, and had values up to fourfold, or 1.5 eV, apart. RPBE has no dispersion term, so can put a state that dispersion binds, as it does a large adsorbed molecule, far too high. The methods' agreement is therefore also counted without it."}], "members": [{"member": "Zr(NMe₂)₄", "note": "Its own record lists a doubt.", "r²SCAN+rVV10": -0.23, "HSE06-D3(BJ)": -0.52, "rev-vdW-DF2": -0.27, "RPBE": 0.68, "ωB97M-V on a cluster": -0.36}, {"member": "ZrCp(NMe₂)₃", "r²SCAN+rVV10": -0.09, "HSE06-D3(BJ)": -0.41, "rev-vdW-DF2": -0.14, "RPBE": 0.8}], "agreement": {"margin": 0.03, "all methods but RPBE and ωB97M-V on a cluster": {"on_each_member's_sign": {"agree": 2, "disagree": 0}, "on_each_pair's_order": {"agree": 1, "disagree": 0}}, "all methods": {"on_each_member's_sign": {"agree": 0, "disagree": 2}, "on_each_pair's_order": {"agree": 1, "disagree": 0}}, "HSE06-D3(BJ) against r²SCAN+rVV10": {"on_each_member's_sign": {"agree": 2, "disagree": 0}, "on_each_pair's_order": {"agree": 1, "disagree": 0}, "mean_difference": -0.305, "mean_absolute_difference_as_percent_of_the_mean_size": 190.6, "mean_absolute_difference_in_changes_between_members_as_percent_of_their_mean_size": 21.4}, "rev-vdW-DF2 against r²SCAN+rVV10": {"on_each_member's_sign": {"agree": 2, "disagree": 0}, "on_each_pair's_order": {"agree": 1, "disagree": 0}, "mean_difference": -0.045, "mean_absolute_difference_as_percent_of_the_mean_size": 28.1, "mean_absolute_difference_in_changes_between_members_as_percent_of_their_mean_size": 7.1}, "RPBE against r²SCAN+rVV10": {"on_each_member's_sign": {"agree": 0, "disagree": 2}, "on_each_pair's_order": {"agree": 1, "disagree": 0}, "mean_difference": 0.9, "mean_absolute_difference_as_percent_of_the_mean_size": 562.5, "mean_absolute_difference_in_changes_between_members_as_percent_of_their_mean_size": 14.3}}}]}